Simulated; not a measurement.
{"formula": "Cu2MoS4", "space_group": "P-42m", "property": "point defect", "of": {"defect": "P on S's site"}, "method": {"name": "HSE06 supercell at one k-point, with the atoms held where r²SCAN+rVV10 left them after a search in PBEsol, and corrected for its size", "program": "VASP 6.6.1, with our DFT code for the band gap and the permittivities, and pydefect 0.10.1 for the correction"}, "notes": ["Charges from +1 to −1 were calculated, in a supercell of 56 atoms whose images lie 10.7 Å apart. There, at one mean-value k-point, away from Γ, VASP relaxed eight defect structures with PBEsol, and then, with r²SCAN+rVV10, the best at each charge that the defect held. A relaxation stops, often at its first step in the second functional, once it is predicted to gain under 4 meV more in the first or 8 meV in the second, and that gain is counted. One that runs out of steps may have up to 50 meV left. The size correction (after Kumagai and Oba) uses a static permittivity of 5.0 to 7.7 by axis.", "Only the nearest neighbours are listed, so longer bonds may be left out.", "The remaining notes are on the crystal's structure and ground state.", "r²SCAN+rVV10 puts Cu's and Ag's filled d levels too high, so such a compound's gap is typically 0.6 to 1.1 eV too narrow, and can close."], "caution": "Some of these results are doubtful; see the notes after them.", "structure": {"cell": {"a": 5.36, "c": 5.166}, "sites": [["Cu", "2e", 0.5, 0, 0], ["Mo", "1a", 0, 0, 0], ["S", "4n", 0.2404, 0.2404, 0.2494]], "relaxed_in": "r²SCAN+rVV10", "starting_structure": "a calculated one from the Alexandria database"}, "values": {"host_band_gap_eV": 1.83, "stable_charges": [0, -1], "transition_levels": [{"charges": "0/-1", "above_valence_band_eV": 1.09, "below_conduction_band_eV": 0.74}]}, "ground_state": {"method": "r²SCAN+rVV10", "program": "our DFT code", "energy_above_hull_meV_per_atom": 75, "magnetic_order": "none"}, "notes_on_the_results": {"notes": ["VASP then ran HSE06 on three of the defect's structures and on the perfect cell, with the atoms held. Those are the states that were stable in r²SCAN or might become so, and the hybrid hasn't tested any other charge. The valence-band top is the perfect cell's highest level, moved by r²SCAN's step from its k-point to the true top, and the gap of 1.8 eV is HSE06's by our DFT code.", "As the Fermi level rises through the gap, the defect's charge goes from 0 to −1. (0/−1) lies 1.09 eV above the valence-band top and 0.74 eV below the conduction-band bottom. No positive state was found to be stable in the gap (though the crossing (+1/0) lies only 0.07 eV inside the valence band).", "Counting from the valence-band top, the study from r²SCAN+rVV10's energies, in the same gap, has (+1/0) at 0.23 eV; (0/−1) at 1.19 eV.", "At a charge of −1, it has 1 Mo at 2.24 Å and 2 Cu at 2.30 Å, where S had 1 Mo at 2.23 Å and 2 Cu at 2.29 Å. At a charge of 0, with one unpaired electron and 43% of the atoms' spin on one P and one S, it has 2 Cu at 2.27 Å and 1 Mo at 2.28 Å, where S had 1 Mo at 2.23 Å and 2 Cu at 2.29 Å.", "At a charge of −1, HSE06 leaves a force of 0.7 eV/Å, net of any in the perfect cell, on an atom, so that state might gain up to some tenths of an eV by relaxing.", "The remaining notes are on the crystal's structure and ground state.", "Another structure of this formula, one built by analogy with a form of Cu₂WS₄, in space group I-42m, lies 7 meV per atom below the crystal."], "on_the_method": {"known_error": "Only two deep acceptors' levels were checked, which were 0.06 and 0.13 eV deeper than measured."}}, "run_times": {"this_property": ["Our DFT code, r²SCAN single point, 2 runs (7 atoms): 6 s (54 k-points) and 12 s (250 k-points) on 4 vCPUs (AMD EPYC).", "Our DFT code, r²SCAN single point with band energies, 2 runs (7 atoms, 54 k-points): 8 s (bands at 62 k-points) and 10 s (bands at 24 k-points) on 4 vCPUs (AMD EPYC).", "Our DFT code, HSE06 single point with band energies (7 atoms, 108 k-points, bands at 7 k-points): 61 s on 16 vCPUs (AMD EPYC).", "Our DFT code, r²SCAN single point with band energies (7 atoms, 128 k-points, bands at 4 k-points): 7 s on 4 vCPUs (Intel Xeon).", "Our DFT code, r²SCAN DFPT Γ-point phonons, permittivity and Born charges with their ground state (7 atoms, 96 k-points, further k-points of its own for the field's response): 15 s on 16 vCPUs (AMD EPYC).", "pydefect, finite-size charge corrections, 15 runs: 2 to 4 s each on 4 vCPUs (AMD EPYC), summing to 35 s.", "Its runs, timed or not, include those on the perfect crystal, and the semilocal search for the defect's structures."]}}